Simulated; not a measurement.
{"formula": "La2HfIn9", "space_group": "P4/mmm", "property": "vacancy", "of": {"defect": "Hf vacancy", "charge": 0}, "method": {"name": "r²SCAN supercell, relaxed in a fixed cell", "program": "dft", "known_error": "In 25 pure metals the vacancy's energy was 0.3 eV from the measured one on average and up to 1.1 eV off; no alloy or metallic compound was checked, and of magnetic compounds only two oxides, whose O vacancies were 0.3 and 0.9 eV too high."}, "notes": ["It is in a supercell of 48 atoms that repeats every 9.4 Å.", "Its cell was run without spin, so no moment was looked for.", "In the compound the chemical potential of Hf is at most its element's, and wherever it is lower, the vacancy costs less by as much.", "The values leave out spin–orbit coupling."], "caution": "Some of these results are doubtful; see the notes after them.", "values": {"formation_energy_with_its_atom_put_in_its_element_eV": 0.53, "the_same_with_no_atom_moved_eV": 0.69, "element_as": "hcp Hf (space group P6_3/mmc)", "change_of_net_moment_muB": null}, "structure": {"cell": {"a": 4.684, "c": 13.886}, "sites": [["La", "2g", 0, 0, 0.3236], ["Hf", "1a", 0, 0, 0], ["In", "1c", 0.5, 0.5, 0], ["In", "2e", 0, 0.5, 0.5], ["In", "2h", 0.5, 0.5, 0.33], ["In", "4i", 0, 0.5, 0.1524]], "relaxed_in": "r²SCAN", "starting_structure": "a calculated one, made by putting other elements into a structure from the Materials Project or the Crystallography Open Database and relaxing it with the learned potential PET-OMat"}, "ground_state": {"method": "r²SCAN", "program": "dft", "energy_above_hull_meV_per_atom": 32, "magnetic_order": "none"}, "notes_on_the_results": {"notes": ["The energy with no atom moved is rough, since it adds the gain by relaxing as found on the relaxation's coarser k-points.", "Relaxing moves the nearest atoms: 12 In by between 0.11 Å inwards and 0.04 Å outwards.", "The final run's finer k-points lowered the vacancy's energy by 0.15 eV, which is included. A learned potential (PET-OMat) gave DFT its first guess, and found no other low minimum by pushing the atoms around this vacancy."]}, "run_times": {"this_property": ["The learned potential PET-OMat, relaxations of a supercell with a vacancy (47 atoms, 1 defect position): 27 s on 16 vCPUs (AMD EPYC).", "r²SCAN relaxation in a fixed cell, 2 runs (18 k-points): 19 s (48 atoms, 4 steps) and 20 s (47 atoms, 5 steps) on 16 vCPUs (AMD EPYC).", "r²SCAN single point, 2 runs (12 atoms): 12 s (72 k-points) and 42 s (432 k-points) on 4 vCPUs.", "r²SCAN single point, 2 runs (47 atoms): 13 s (18 k-points) and 41 s (108 k-points) on 16 vCPUs.", "Together these used 36 vCPU-minutes.", "Its runs, timed or not, include those on the perfect crystal, but not any shared ones behind its element's energy."]}}